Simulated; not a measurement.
{"formula": "Y2CoCuGe4", "space_group": "Amm2", "property": "Bader charges", "method": {"name": "r²SCAN, with Bader's analysis of the density", "program": "our DFT code", "known_error": "In our tests on over 100 crystals, our DFT code's and VASP's mean charges of an element differed by 0.01 e in the median, and by about 0.3 e at most, in perchlorates, where our DFT code's match a calculation with all the electrons."}, "notes": ["Sites are numbered by element in the order of the structure's list, and are given only where an element's atoms differ by 0.05 e or more.", "A Bader charge is not an oxidation state: in a salt it's usually smaller, and in an alloy it also counts how the atoms share the space.", "Our own script averages the atoms' charges, and gives any maximum of the density on a bond between two like atoms of a non-metal or metalloid to those atoms.", "Electrons between the atoms, as in an electride, count as an atom's unless the density has a maximum there.", "The remaining notes are on the crystal's structure and ground state.", "r²SCAN puts the magnetic metals Cr, Fe and Co too low in energy beside many of their compounds, so one that has been made can seem unstable, most of all where that element is among its competing phases."], "structure": {"cell": {"a": 4.151, "b": 4.116, "c": 16.775}, "sites": [["Y", "2a", 0, 0, 0], ["Y", "2b", 0.5, 0, 0.2176], ["Co", "2a", 0, 0, 0.7944], ["Cu", "2b", 0.5, 0, 0.44], ["Ge", "2a", 0, 0, 0.3597], ["Ge", "2a", 0, 0, 0.6595], ["Ge", "2b", 0.5, 0, 0.5768], ["Ge", "2b", 0.5, 0, 0.8581]], "relaxed_in": "r²SCAN", "starting_structure": "a calculated one from the Open Quantum Materials Database"}, "values": {"mean_charges_e": {"Y": 1.71, "Co": -0.55, "Cu": -0.45, "Ge": -0.6}, "charges_of_unlike_sites_e": {"Ge1": -0.35, "Ge2": -0.78, "Ge3": -0.91, "Ge4": -0.36}, "mean_basin_volumes_Å3": {"Y": 15.8, "Co": 14.3, "Cu": 14.9, "Ge": 20.6}}, "ground_state": {"method": "r²SCAN", "program": "our DFT code", "energy_above_hull_meV_per_atom": 22, "magnetic_order": "none"}, "run_times": {"this_property": ["Our DFT code, r²SCAN single point with Bader charges (8 atoms, 576 k-points): 65 s on 4 vCPUs (AMD EPYC)."]}}